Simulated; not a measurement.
{"formula": "HfTe4", "space_group": "P4/mcc", "property": "phonon-limited electrical resistivity", "method": {"name": "Harmonic phonons and their coupling to the electrons by linear response in PBEsol, with spin–orbit coupling, and then the Boltzmann equation, whose result our own script scales to the converged plasma energy", "program": "dft", "known_error": "In our tests on 16 heavy metals it gave 0.6 to 1.3 times the measured resistivities, and typically 0.85 times."}, "notes": ["The mesh of phonons stands for a supercell 12 Å wide. The electrons' smearing of 0.4 eV, with which the phonons were calculated, can hide a weak charge-density wave. For the sums over the Fermi surface, the phonons and their coupling were interpolated onto a much denser mesh.", "The resistivity that is given without an axis is the inverse of the conductivity's mean over directions, the mean free path is a mean too, and the plasma energy a root mean square.", "In our tests on 19 superconductors, which were without spin–orbit coupling, λ in PBEsol missed the value inferred from experiment by a factor of 1.4 on average.", "It's in PBEsol since we don't run r²SCAN's linear response with spin–orbit coupling."], "caution": "Some of these results are doubtful; see the notes after them.", "structure": {"cell": {"a": 6.577, "c": 7.235}, "sites": [["Hf", "2a", 0, 0, 0.25], ["Te", "8m", 0.1396, 0.331, 0]], "relaxed_in": "r²SCAN+rVV10", "starting_structure": "a calculated one, made by putting other elements into a structure from the Materials Project or the Crystallography Open Database and relaxing it with the learned potential PET-OMat"}, "values": {"resistivity_300K_microohm_cm": 65, "resistivity_by_axis_300K_microohm_cm": {"a": 72, "c": 55}, "resistivity_rise_300K_percent_per_K": 0.34, "resistivity_77K_microohm_cm": 13, "resistivity_of_8nm_wire_along_best_of_three_axes_300K_microohm_cm": 80, "current_weighted_mean_free_path_300K_nm": 8.0, "drude_lifetime_300K_fs": 15, "electronic_thermal_conductivity_by_wiedemann_franz_300K_W_per_m_K": 11, "plasma_energy_eV": 2.3, "plasma_energy_by_axis_eV": {"a": 2.0, "c": 2.7}, "root_mean_square_fermi_speed_1e6_m_per_s": 0.46, "states_of_both_spins_at_fermi_level_per_eV_per_atom": 0.28, "electron_phonon_coupling_lambda": 0.26, "transport_electron_phonon_coupling": 0.29, "phonon_energy_below_which_half_of_the_transport_coupling_lies_meV": 12, "phonon_energy_below_which_half_of_the_resistivity_at_77K_lies_meV": 9.6}, "ground_state": {"method": "r²SCAN+rVV10", "program": "dft", "energy_above_hull_meV_per_atom": 20, "magnetic_order": "none"}, "notes_on_the_results": {"notes": ["The values aren't for the structure given, but for the one to which it relaxes again in PBEsol without dispersion forces or spin–orbit coupling, where its volume is 4.2% smaller.", "In μΩ cm, the resistivity is 1207 times the transport coupling, λ_tr, over the square of the plasma energy in eV, times 0.98 for how fully 300 K excites the phonons, and times 0.97 for the rest: the current favours the states that scatter least, and the bands change within kT of the Fermi level. The rise with temperature and the value at 77 K are by Ziman's formula, which at 77 K lay 10 to 80% above the full Boltzmann equation in our tests.", "The wire is a square one along c, the best of three directions at right angles, whose walls scatter every electron diffusely. Wires in other directions may differ: in our two tests on cubic metals, they gave up to 7% more in NiAl, and about twice as much in ReO₃.", "The mean free path isn't scaled to the converged plasma energy, and its convergence with the mesh for the Fermi surface wasn't checked. With an eighth of the points on the mesh for the Fermi surface, the resistivity comes out 1% lower, and changes by up to 6% along single directions, and the wire's differs by 5%. That is usually mostly the coarser mesh's own error, and no error bar. The full mesh's density of states is within 3% of the converged one. The phonons' own mesh wasn't refined. At q = (0, 0, 0.5), q = (0.5, 0, 0) and q = (0.5, 0.5, 0.5) in the reciprocal axes of the cell that is given, where a distortion would double the primitive cell, the phonons are merely interpolated, so an instability there could be missed."]}, "run_times": {"this_property": ["PBEsol single point, 2 runs (10 atoms): 8 s (36 k-points) and 13 s (288 k-points) on 4 vCPUs.", "PBEsol relaxation (10 atoms, 128 k-points, 6 steps): 17 s on 4 vCPUs (Intel Xeon 6975P-C).", "PBEsol+SOC DFPT electron–phonon coupling with its ground state, Boltzmann resistivity and Eliashberg equations (10 atoms, 108 k-points, 4-point q-mesh, 2,048-point fine k- and q-mesh): 1.7 h on 60 vCPUs (Intel Xeon).", "Together these used 104 vCPU-hours."]}}